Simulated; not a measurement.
{"formula": "Rb2PtCl6", "space_group": "Fm-3m", "property": "point defect", "of": {"defect": "interstitial Li"}, "method": {"name": "r²SCAN+rVV10 supercell at one k-point, searched from several starting structures in PBEsol, corrected for its size, and set against HSE06's band edges", "program": "VASP 6.6.1, with our DFT code for the band edges and the permittivity, and pydefect 0.10.1 for the correction"}, "notes": ["Charges from +1 to −1 were calculated, in a supercell of 54 atoms whose images lie 12.0 Å apart. There, at one mean-value k-point, away from Γ, VASP relaxed seven defect structures with PBEsol, and then, with r²SCAN+rVV10, the best at each charge that the defect held. A relaxation stops, often at its first step in the second functional, once it is predicted to gain under 4 meV more in the first or 8 meV in the second, and that gain is counted. One that runs out of steps may have up to 50 meV left. The size correction (after Kumagai and Oba) uses a static permittivity of 5.4.", "Only its likeliest places were calculated, so a lower one may have been missed. Only the nearest neighbours are listed, so longer bonds may be left out. In such a compound of Pt, HSE06's gap may be too wide as well as too narrow, and the levels' depths err with it. The edges' error also passes into the formation energies of charged states, and of those with a shallow or localised carrier.", "The remaining notes are on the crystal's structure and ground state.", "In our tests on compounds of Rh, Ir, Pd, Pt or Au with oxygen or a halogen, the gap in r²SCAN+rVV10 was typically 30 to 50% narrower than HSE06's, which may itself be too wide.", "With spin–orbit coupling a gap in r²SCAN+rVV10 is usually too narrow, so it needn't be nearer the real one than the gap without."], "caution": "Some of these results are doubtful; see the notes after them.", "values": {"host_band_gap_eV": 3.15, "stable_charges": [1, 0], "further_charges_may_be_stable": true, "transition_levels": [{"charges": "+1/0", "above_valence_band_eV": 2.11, "below_conduction_band_eV": 1.04, "kind": "electron localised at the defect"}], "formation_energy_with_fermi_level_at_valence_band_top_eV": {"+1": -1.33, "0": 0.78}, "formation_energy_with_fermi_level_in_mid_gap_eV": 0.24, "growth_for_these_energies": {"favours_the_defect": "most", "chemical_potentials_from_elements_at_0_K_eV": {"Li": -3.04}, "in_equilibrium_with": ["elemental Pt", "solid LiCl from the Materials Project", "solid RbLiCl₂ from the Materials Project"]}, "unpaired_electrons": {"+1": 0, "0": 1}, "capture_of_a_carrier": {"charge_before": 0, "captures": "hole", "zero_phonon_line_eV": 2.11, "relaxation_energy_eV": 0.86, "mean_phonon_energy_meV": 28, "huang_rhys_factor": 30.5, "classical_barrier_to_nonradiative_capture_eV": 0.45, "emission_peak_if_radiative_eV": 1.25, "emission_width_at_300_K_eV": 0.52}}, "structure": {"cell": {"a": 9.824}, "sites": [["Rb", "8c", 0.25, 0.25, 0.25], ["Pt", "4a", 0, 0, 0], ["Cl", "24e", 0.2374, 0, 0]], "relaxed_in": "r²SCAN+rVV10", "starting_structure": "a measured one from the Crystallography Open Database"}, "ground_state": {"method": "r²SCAN+rVV10", "program": "our DFT code", "energy_above_hull_meV_per_atom": 0, "magnetic_order": "none"}, "notes_on_the_results": {"notes": ["Aligned by the mean electrostatic potential, HSE06's valence-band top lies 0.74 eV below r²SCAN+rVV10's, and its conduction-band bottom 0.41 eV above r²SCAN+rVV10's, whose gap is 2.01 eV with the supercell's settings. These values leave out spin–orbit coupling, which narrows the ground state's gap by 0.14 eV. Unless it is said below, a deep level stays put while those edges move, so its depth changes by that edge's shift.", "At the level (+1/0) the electron is localised on and around one Pt (one with 6 Cl neighbours). Its energy is taken from the orbital that it fills, in the distorted cell with that orbital empty, since r²SCAN would spread it out, and moves with the conduction-band bottom from r²SCAN to HSE06. It isn't known whether the defect can turn negative, since no starting structure put a second electron into the first one's distortion.", "At a charge of +1, it has 6 Cl at 2.51 to 2.57 Å. At a charge of 0 the defect has the localised electron. 51% of its orbital is on one Pt, with 34% in all on two Cl nearby. The Pt's 6 bonds to Cl, of 2.31 to 2.36 Å, lengthen by between 0.01 and 0.30 Å.", "From its element at 0 K, whatever else that would form, it costs 3.04 eV less.", "At a charge of 0 the defect can capture a hole from the valence-band top, which frees 2.11 eV. The atoms then move, by 3.9 amu^½ Å in mass-weighted distance, and give 0.86 eV to phonons, so the emission peaks at 1.25 eV. Of that relaxation, 0.14 eV is the correction for the cell's size, mostly for the ions' polarisation beyond it. The motion and its forces are only those within the cell. By the forces that set off that motion, the phonons' mean energy is 28 meV, and so the Huang–Rhys factor is 30. That makes the band 0.37 eV wide at half its height in the cold, and 0.52 eV at 300 K. The two states' parabolas cross 0.45 eV up, which is the classical barrier to capture without light. Any error in HSE06's gap passes into these energies. Stiff modes rule the phonons' mean energy, so the Huang–Rhys factor is a lower bound. The hole is taken from its band's edge, though by this method it first traps itself in this crystal, by perhaps 0.18 eV, which would lower the zero-phonon line by as much. In our tests in GaN, this method's emission peaks were 0.15 to 0.9 eV too low.", "By this method an electron also traps itself in the perfect crystal, by 0.26 eV, so no more than the rest of its depth binds it to the defect.", "With the Fermi level at the valence-band top, the formation energy is 5.33 eV at a charge of −1. By these runs that charge is never stable, and in a larger cell the defect may not keep it.", "Cl₂ is taken as no richer than at 1000 K and 1 bar, and all else is at 0 K. With the Fermi level less than 1.33 eV above the valence-band top its energy is below zero, so it would form until it had pushed the Fermi level back."], "on_the_method": {"known_error": "This sort of defect wasn't checked systematically, but donors' levels deeper than 0.1 eV were 0.4 eV from measured ones on average, and anion vacancies' 0.6 eV; formation energies were 0.5 eV off for Schottky and Frenkel pairs, nearly all in halides, and a like calculation of neutral oxygen vacancies was 0.8 eV off."}}, "run_times": {"this_property": ["Our DFT code, r²SCAN single point, 2 runs (9 atoms): 5 s (4×4×4 k-mesh) and 9 s (6×6×6 k-mesh) on 4 vCPUs (AMD EPYC).", "Our DFT code, r²SCAN single point with band energies, 2 runs (9 atoms, 4×4×4 k-mesh): 6 s (bands at 3 k-points) and 9 s (bands at 20 k-points) on 4 vCPUs (AMD EPYC).", "Our DFT code, HSE06 single point (9 atoms, 4×4×4 k-mesh): 18 s on 16 vCPUs (AMD EPYC).", "Our DFT code, r²SCAN single point with band energies (9 atoms, 5×5×5 k-mesh, bands at 4 k-points): 9 s on 4 vCPUs (AMD EPYC).", "Our DFT code, r²SCAN DFPT Γ-point phonons, permittivity and Born charges with their ground state (9 atoms, 4×4×4 k-mesh, further k-points of its own for the field's response): 18 s on 16 vCPUs (AMD EPYC).", "pydefect, finite-size charge corrections, 11 runs: 2 to 3 s each on 4 vCPUs, summing to 26 s.", "Its runs, timed or not, include those on the perfect crystal, and any on an element, but not those behind its hull of competing phases."]}}